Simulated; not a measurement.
{"formula": "TbMn2O5", "space_group": "Pbam", "property": "band gap", "method": {"name": "HSE06, without phonons or spin–orbit coupling", "program": "our DFT code", "known_error": "In our tests on 44 magnetic insulators of 3d metals, HSE06 missed the measured gap, mostly an edge of absorption, by 0.7 eV on average, and was usually too wide."}, "notes": ["Whether the gap is direct is judged in the zone of the magnetic cell, which is twice as large as the crystal's primitive cell and folds its bands.", "Real 4f levels can lie within the gap, and absorb light below it.", "Excitations within a partly filled d shell can absorb light far below this gap.", "The remaining notes are on the crystal's structure and ground state.", "Tb is calculated as trivalent, with its 4f electrons held in the core, so their moment and levels are left out. Its PAW file is pslibrary's, regenerated with an added f projector that was set by agreement with VASP.", "r²SCAN+U can choose the wrong magnetic order, or give one to a crystal that really has none."], "structure": {"cell": {"a": 7.279, "b": 8.51, "c": 5.69}, "sites": [["Tb", "4g", 0.1375, 0.3285, 0], ["Mn", "4e", 0, 0, 0.255], ["Mn", "4h", 0.0872, 0.6506, 0.5], ["O", "4f", 0, 0.5, 0.2721], ["O", "4g", 0.1622, 0.0553, 0], ["O", "4h", 0.1515, 0.0668, 0.5], ["O", "8i", 0.1043, 0.7939, 0.2433]], "relaxed_in": "r²SCAN+U (U = 1.7 eV on Mn)", "starting_structure": "a calculated one from the Materials Project"}, "values": {"band_gap_eV": 3.08, "gap_type": "indirect", "least_direct_gap_eV": 3.12, "sizes_of_the_largest_moments_within_atomic_spheres_μB": {"Mn": 3.27}}, "measured": ["Measured: band gap 1.4 eV (orthorhombic RMn2O5 type, optical spectroscopy).", "Measured: optical gap 1.7 eV (ellipsometry).", "Measured: optical gap 1.7 eV (approximate, ellipsometry).", "Measured on TbMn2O5 (phase not stated): ordered moment 3.94 μB (for Mn, 1.5 K, Mn3+ site, helical order, neutron diffraction).", "Measured on TbMn2O5 (phase not stated): ordered moment 2.95 μB (for Mn, 1.5 K, Mn4+ site, helical order, neutron diffraction)."], "ground_state": {"method": "r²SCAN+U", "program": "our DFT code", "energy_above_hull_meV_per_atom": 0, "band_gap_eV": 1.77, "magnetic_order_without_4f_moments": "antiferromagnetic"}, "notes_on_the_results": {"notes": ["The remaining notes are on the crystal's structure and ground state.", "Tb's filled 4f level can really lie above the anions' bands, and narrow the gap greatly. Tb₂O₃'s measured optical gap is 3.8 eV (quoted by Gillen et al., arXiv:1208.0503), while in our test HSE06 gave 5.1 with Tb's 4f shell frozen."]}, "run_times": {"this_property": ["Our DFT code, HSE06 single point with band energies (64 atoms, 8 k-points, bands at 7 k-points, spin-polarised): 19 min on 32 vCPUs (AMD EPYC)."]}}